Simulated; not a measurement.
{"formula": "La3CrWO6S3", "space_group": "P6_3/m", "property": "dielectric response", "method": {"name": "r²SCAN finite displacements for the vibrations and the Born charges, by forces and Berry phases, and HSE06 perturbation theory for the electronic permittivity, at 0 K, in its magnetic order", "program": "dft", "known_error": "In our tests of this method on magnetic insulators in which HSE06 gave a value, most of them with a U, the electronic permittivity was typically 5% from the measured one (12 crystals, whose mean errors reached 10%), and the static one typically 7% (15, many measured at room temperature, whose mean errors reached 21%)."}, "notes": ["The indices and the reflectance, at normal incidence, hold well below the gap and above the vibrations, and the polarisability is by Clausius and Mossotti's relation. A single permittivity is a mean over directions, and the single index and the reflectance follow from the mean electronic permittivity. The principal indices are listed lowest first, and the birefringence is their spread.", "Tensors have x along a and y in the plane of a and b, and a Born tensor is that of the atom at its site's listed position, with a row for each direction of the field.", "The listed frequencies are harmonic, at Γ and transverse, with each degenerate set given once. Stability away from Γ wasn't calculated.", "The values leave out spin–orbit coupling.", "The remaining notes are on the crystal's structure and ground state.", "r²SCAN can choose the wrong magnetic order, or give one to a crystal that really has none."], "caution": "Some of these results are doubtful; see the notes after them.", "structure": {"cell": {"a": 9.455, "c": 5.553}, "sites": [["La", "6h", 0.4081, 0.0889, 0.25], ["Cr", "2b", 0, 0, 0], ["W", "2c", "1/3", "2/3", 0.25], ["O", "12i", 0.1631, 0.5284, 0.0265], ["S", "6h", 0.0442, 0.8199, 0.25]], "relaxed_in": "r²SCAN", "starting_structure": "a calculated one from the Materials Project"}, "values": {"static_permittivity": 20.2, "electronic_permittivity": 5.74, "ionic_permittivity": 14.5, "refractive_index": 2.4, "principal_refractive_indices": [2.332, 2.332, 2.52], "birefringence": 0.188, "reflectance_below_the_gap": 0.169, "electronic_polarisability_Å3_per_formula_unit": 31.4, "static_permittivity_tensor": [[18.8, 0, 0], [0, 18.8, 0], [0, 0, 23.0]], "electronic_permittivity_tensor": [[5.44, 0, 0], [0, 5.44, 0], [0, 0, 6.35]], "born_charges_e": [{"site": "La", "mean": 4.63, "tensor": [[5.23, 0.37, 0], [0.62, 4.15, 0], [0, 0, 4.51]]}, {"site": "Cr", "mean": 2.1, "tensor": [[1.57, 0.01, 0], [-0.01, 1.57, 0], [0, 0, 3.17]]}, {"site": "W", "mean": 6.65, "tensor": [[5.87, 0.19, 0], [-0.19, 5.87, 0], [0, 0, 8.22]]}, {"site": "O", "mean": -2.73, "tensor": [[-2.4, -0.33, -0.65], [-0.41, -2.88, -0.34], [-0.89, -0.36, -2.92]]}, {"site": "S", "mean": -2.08, "tensor": [[-1.82, 0.33, 0], [0.37, -1.95, 0], [0, 0, -2.47]]}], "infrared_active_frequencies_cm-1": [96, 109, 133, 134, 153, 238, 240, 284, 327, 332, 380, 503, 573, 585], "permittivity_that_each_adds": [0.47, 0.71, 1.75, 2.23, 3.09, 0.23, 0.35, 1.04, 1.76, 1.02, 0.97, 0.25, 0.19, 0.41], "other_optical_frequencies_cm-1": [79, 83, 95, 96, 99, 113, 117, 130, 150, 166, 167, 193, 194, 199, 217, 222, 224, 241, 248, 256, 273, 273, 282, 283, 322, 323, 342, 343, 346, 349, 426, 471, 504, 543, 546, 581, 601, 632, 766, 770], "highest_polar_longitudinal_frequency_cm-1": 642}, "ground_state": {"method": "r²SCAN", "program": "dft", "energy_above_hull_meV_per_atom": 0, "magnetic_order": "antiferromagnetic"}, "notes_on_the_results": {"notes": ["Perturbation theory here doesn't take r²SCAN with spin, so the electronic permittivity is HSE06's, on the same structure. The field's k-mesh was a little too coarse. So HSE06's response is corrected by half of the change that PBEsol+U shows from that mesh to a converged one, since HSE06's electronic permittivity changed by about that share in our tests. Uncorrected, the mean electronic permittivity is 5.70.", "Of the 14.5 that the ions add to the mean permittivity, 3.09 comes from the vibration at 153 cm⁻¹ (kinetic energy 41% La, 39% W and 14% O), 2.23 from that at 134 cm⁻¹ (36% S, 30% La and 24% Cr) and 1.76 from that at 327 cm⁻¹ (76% O and 21% W). The lowest vibration that adds 0.1 or more is at 96 cm⁻¹ (41% S, 33% Cr, 12% W and 11% O), and adds 0.47. The polar vibrations' mean frequency, weighted by what each adds and taken over inverse squares, is 166 cm⁻¹.", "The lowest optical vibration's kinetic energy is 49% La and 45% W, and the highest one's 100% O.", "The structure's symmetry forbids piezoelectricity.", "For comparison, the crystal was relaxed again and calculated wholly in PBEsol, with a U of 2.8 eV on Cr and 6.2 eV on W. Its volume there is 2.9% smaller. That gives a mean electronic permittivity of 6.89 and a static one of 20.4, with the lowest vibration at 81 cm⁻¹. That relaxation, and any run in PBEsol with phonons or Berry phases, count in this record's times, but not in its values.", "The remaining notes are on the crystal's structure and ground state.", "Without a U, the gap in r²SCAN of a compound with moments on an open d shell can be several times too narrow."]}, "run_times": {"this_property": ["r²SCAN finite-difference Γ-point phonons with their ground state (28 atoms, 45 k-points, spin-polarised): 19 min on 16 vCPUs (AMD EPYC).", "r²SCAN single point with Berry-phase polarisation, 19 runs (28 atoms, 54 k-points, spin-polarised): 91 s to 4.1 min each on 16 vCPUs (AMD EPYC), summing to 64 min.", "HSE06 single point (28 atoms, 16 k-points, spin-polarised): 76 s on 16 vCPUs (AMD EPYC).", "HSE06 DFPT permittivity and Born charges with their ground state (28 atoms, 16 k-points, spin-polarised): 28 min on 32 vCPUs (AMD EPYC).", "PBEsol+U single point (28 atoms, 36 k-points, spin-polarised): 26 s on 4 vCPUs (AMD EPYC).", "PBEsol+U single point, 2 runs (28 atoms, 112 k-points, spin-polarised): 18 to 21 s each on 16 vCPUs (AMD EPYC).", "PBEsol+U single point with band energies, 4 runs (28 atoms, 112 k-points, spin-polarised): from 32 s (bands at 35 k-points) to 39 s (bands at 59 k-points) on 16 vCPUs (AMD EPYC), summing to 2.3 min.", "PBEsol+U DFPT permittivity and Born charges with their ground state (28 atoms, 16 k-points, spin-polarised): 4.2 min on 16 vCPUs (AMD EPYC).", "PBEsol+U DFPT permittivity and Born charges with their ground state (28 atoms, 45 k-points, 288-point k-mesh for the field's response in a reduced basis, spin-polarised): 11 min on 32 vCPUs (Intel Xeon).", "PBEsol+U relaxation (28 atoms, 36 k-points, spin-polarised, 6 steps): 31 s on 16 vCPUs (AMD EPYC).", "PBEsol+U DFPT Γ-point phonons, permittivity and Born charges with their ground state (28 atoms, 45 k-points, 288-point k-mesh for the field's response in a reduced basis, spin-polarised): 30 min on 32 vCPUs (Intel Xeon).", "Together these used 61 vCPU-hours."]}}